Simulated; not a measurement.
{"formula": "BaTa2O6", "space_group": "Pbam", "property": "shifts of the vibrations at Γ with pressure", "method": {"name": "harmonic modes at Γ, from force constants by perturbation theory in r²SCAN, in cells with 2% less and more volume, with the shape and atoms relaxed", "program": "The DFT code, with our own scripts for the modes and their slopes", "known_error": "In our tests on 14 insulators without moments, half of 62 measured slopes, all under 10 cm⁻¹ per GPa, were met within 0.4, and nine in ten within 1.1."}, "notes": ["A Grüneisen parameter is −d ln ν/d ln V, and a slope is that times the frequency over the bulk modulus, both at zero pressure and 0 K.", "In our tests, two codes' Grüneisen parameters differed by up to 0.15 for lines above 170 cm⁻¹, and mostly by up to 0.4 for those from 90 to 150, and none under 90 was compared. For a line near 90 cm⁻¹ that pressure softens fast, they were −5.9 and −4.4.", "Polar modes are taken at their transverse frequencies.", "The values leave out spin–orbit coupling.", "The remaining notes are on the crystal's structure and ground state.", "In a wide-gap oxide of Ti, V, Nb, Ta, Mo or W, the gap in r²SCAN is typically 0 to 15% below the measured edge of absorption, by our tests."], "structure": {"cell": {"a": 6.097, "b": 10.448, "c": 3.916}, "sites": [["Ba", "2a", 0, 0, 0], ["Ta", "4h", 0.0514, 0.3502, 0.5], ["O", "4g", 0.0862, 0.3473, 0], ["O", "4h", 0.1185, 0.8027, 0.5], ["O", "4h", 0.1959, 0.5359, 0.5]], "relaxed_in": "r²SCAN", "starting_structure": "a guess, made by putting other elements into another crystal's structure, and relaxing or resizing it with learned potentials"}, "values": {"highest_mode_slope_cm-1_per_GPa": 2.8, "highest_mode_gruneisen_parameter": 0.42, "least_gruneisen_parameter_of_modes_from_50_cm-1": -0.81, "modes": [{"frequency_cm-1": 51, "symmetry": "Au", "allowed_in": "neither Raman nor infrared", "gruneisen_parameter": 4.7, "slope_cm-1_per_GPa": 1.9, "kinetic_energy_and_motion": "Ta 86%"}, {"frequency_cm-1": 53, "symmetry": "B3g", "allowed_in": "Raman", "gruneisen_parameter": 5.7, "slope_cm-1_per_GPa": 2.4, "kinetic_energy_and_motion": "Ta 99%"}, {"frequency_cm-1": 57, "symmetry": "B2g", "allowed_in": "Raman", "gruneisen_parameter": 4.6, "slope_cm-1_per_GPa": 2.1, "kinetic_energy_and_motion": "Ta 98%"}, {"frequency_cm-1": 65, "symmetry": "B3u", "allowed_in": "infrared", "gruneisen_parameter": 5.1, "slope_cm-1_per_GPa": 2.6, "kinetic_energy_and_motion": "Ba 96%"}, {"frequency_cm-1": 73, "symmetry": "B2u", "allowed_in": "infrared", "gruneisen_parameter": 6.4, "slope_cm-1_per_GPa": 3.7, "kinetic_energy_and_motion": "Ba 76%"}, {"frequency_cm-1": 87, "symmetry": "B2u", "allowed_in": "infrared", "gruneisen_parameter": 1.4, "slope_cm-1_per_GPa": 0.9, "kinetic_energy_and_motion": "Ba 74%, Ta 21%"}, {"frequency_cm-1": 88, "symmetry": "Ag", "allowed_in": "Raman", "gruneisen_parameter": 1.6, "slope_cm-1_per_GPa": 1.1, "kinetic_energy_and_motion": "Ta 87%"}, {"frequency_cm-1": 97, "symmetry": "Au", "allowed_in": "neither Raman nor infrared", "gruneisen_parameter": 2.8, "slope_cm-1_per_GPa": 2.2, "kinetic_energy_and_motion": "Ba 87%"}, {"frequency_cm-1": 99, "symmetry": "B1u", "allowed_in": "infrared", "gruneisen_parameter": 3.3, "slope_cm-1_per_GPa": 2.6, "kinetic_energy_and_motion": "Ba 66%, Ta 32%"}, {"frequency_cm-1": 108, "symmetry": "B3u", "allowed_in": "infrared", "gruneisen_parameter": -0.1, "slope_cm-1_per_GPa": -0.1, "kinetic_energy_and_motion": "Ta 68%, O 26%"}, {"frequency_cm-1": 123, "symmetry": "B3u", "allowed_in": "infrared", "gruneisen_parameter": 2.9, "slope_cm-1_per_GPa": 2.8, "kinetic_energy_and_motion": "Ba 69%, Ta 17%"}, {"frequency_cm-1": 148, "symmetry": "B1g", "allowed_in": "Raman", "gruneisen_parameter": 0.1, "slope_cm-1_per_GPa": 0.1, "kinetic_energy_and_motion": "Ta 72%, O 28%"}, {"frequency_cm-1": 151, "symmetry": "B2u", "allowed_in": "infrared", "gruneisen_parameter": 1.8, "slope_cm-1_per_GPa": 2.2, "kinetic_energy_and_motion": "Ta 50%, O 26%, Ba 24%"}, {"frequency_cm-1": 160, "symmetry": "Ag", "allowed_in": "Raman", "gruneisen_parameter": 0.8, "slope_cm-1_per_GPa": 1.0, "kinetic_energy_and_motion": "Ta 66%, O 34%"}, {"frequency_cm-1": 165, "symmetry": "B1g", "allowed_in": "Raman", "gruneisen_parameter": 0.3, "slope_cm-1_per_GPa": 0.4, "kinetic_energy_and_motion": "Ta 71%, O 29%"}, {"frequency_cm-1": 168, "symmetry": "B1u", "allowed_in": "infrared", "gruneisen_parameter": 5.3, "slope_cm-1_per_GPa": 7.2, "kinetic_energy_and_motion": "O 83%"}, {"frequency_cm-1": 184, "symmetry": "B2u", "allowed_in": "infrared", "gruneisen_parameter": -0.12, "slope_cm-1_per_GPa": -0.2, "kinetic_energy_and_motion": "O 88%"}, {"frequency_cm-1": 215, "symmetry": "Ag", "allowed_in": "Raman", "gruneisen_parameter": 0.98, "slope_cm-1_per_GPa": 1.7, "kinetic_energy_and_motion": "O 90%"}, {"frequency_cm-1": 221, "symmetry": "B2g", "allowed_in": "Raman", "gruneisen_parameter": 2.44, "slope_cm-1_per_GPa": 4.3, "kinetic_energy_and_motion": "O 99%"}, {"frequency_cm-1": 266, "symmetry": "B1g", "allowed_in": "Raman", "gruneisen_parameter": 0.68, "slope_cm-1_per_GPa": 1.4, "kinetic_energy_and_motion": "O 79%, Ta 21%"}, {"frequency_cm-1": 276, "symmetry": "B3g", "allowed_in": "Raman", "gruneisen_parameter": -0.5, "slope_cm-1_per_GPa": -1.1, "kinetic_energy_and_motion": "O 100%"}, {"frequency_cm-1": 286, "symmetry": "B3u", "allowed_in": "infrared", "gruneisen_parameter": 0.02, "slope_cm-1_per_GPa": 0.0, "kinetic_energy_and_motion": "O 85%"}, {"frequency_cm-1": 287, "symmetry": "Au", "allowed_in": "neither Raman nor infrared", "gruneisen_parameter": 1.06, "slope_cm-1_per_GPa": 2.4, "kinetic_energy_and_motion": "O 97%"}, {"frequency_cm-1": 298, "symmetry": "B2g", "allowed_in": "Raman", "gruneisen_parameter": -0.81, "slope_cm-1_per_GPa": -1.9, "kinetic_energy_and_motion": "O 100%"}, {"frequency_cm-1": 301, "symmetry": "B3u", "allowed_in": "infrared", "gruneisen_parameter": -0.77, "slope_cm-1_per_GPa": -1.8, "kinetic_energy_and_motion": "O 84%"}, {"frequency_cm-1": 308, "symmetry": "Ag", "allowed_in": "Raman", "gruneisen_parameter": 0.07, "slope_cm-1_per_GPa": 0.2, "kinetic_energy_and_motion": "O 91%"}, {"frequency_cm-1": 319, "symmetry": "B2u", "allowed_in": "infrared", "gruneisen_parameter": 0.99, "slope_cm-1_per_GPa": 2.5, "kinetic_energy_and_motion": "O 99%"}, {"frequency_cm-1": 324, "symmetry": "Au", "allowed_in": "neither Raman nor infrared", "gruneisen_parameter": 0.78, "slope_cm-1_per_GPa": 2.0, "kinetic_energy_and_motion": "O 100%"}, {"frequency_cm-1": 331, "symmetry": "B1g", "allowed_in": "Raman", "gruneisen_parameter": 0.88, "slope_cm-1_per_GPa": 2.3, "kinetic_energy_and_motion": "O 79%, Ta 21%"}, {"frequency_cm-1": 334, "symmetry": "B1u", "allowed_in": "infrared", "gruneisen_parameter": -0.11, "slope_cm-1_per_GPa": -0.3, "kinetic_energy_and_motion": "O 99%"}, {"frequency_cm-1": 342, "symmetry": "B3g", "allowed_in": "Raman", "gruneisen_parameter": 0.57, "slope_cm-1_per_GPa": 1.6, "kinetic_energy_and_motion": "O 100%"}, {"frequency_cm-1": 347, "symmetry": "Ag", "allowed_in": "Raman", "gruneisen_parameter": 1.79, "slope_cm-1_per_GPa": 5.0, "kinetic_energy_and_motion": "O 77%, Ta 23%"}, {"frequency_cm-1": 348, "symmetry": "B3u", "allowed_in": "infrared", "gruneisen_parameter": 2.46, "slope_cm-1_per_GPa": 6.8, "kinetic_energy_and_motion": "O 93%"}, {"frequency_cm-1": 381, "symmetry": "B2u", "allowed_in": "infrared", "gruneisen_parameter": 0.94, "slope_cm-1_per_GPa": 2.9, "kinetic_energy_and_motion": "O 65%, Ta 34%"}, {"frequency_cm-1": 403, "symmetry": "B1g", "allowed_in": "Raman", "gruneisen_parameter": 0.84, "slope_cm-1_per_GPa": 2.7, "kinetic_energy_and_motion": "O 92%"}, {"frequency_cm-1": 424, "symmetry": "B3u", "allowed_in": "infrared", "gruneisen_parameter": 1.42, "slope_cm-1_per_GPa": 4.8, "kinetic_energy_and_motion": "O 88%; stretches Ta–O"}, {"frequency_cm-1": 430, "symmetry": "B2u", "allowed_in": "infrared", "gruneisen_parameter": 1.23, "slope_cm-1_per_GPa": 4.2, "kinetic_energy_and_motion": "O 96%"}, {"frequency_cm-1": 499, "symmetry": "B1g", "allowed_in": "Raman", "gruneisen_parameter": 0.98, "slope_cm-1_per_GPa": 3.9, "kinetic_energy_and_motion": "O 100%; stretches Ta–O"}, {"frequency_cm-1": 511, "symmetry": "B3g", "allowed_in": "Raman", "gruneisen_parameter": 2.16, "slope_cm-1_per_GPa": 8.8, "kinetic_energy_and_motion": "O 100%; stretches Ta–O"}, {"frequency_cm-1": 514, "symmetry": "Ag", "allowed_in": "Raman", "gruneisen_parameter": 1.02, "slope_cm-1_per_GPa": 4.2, "kinetic_energy_and_motion": "O 100%; stretches Ta–O"}, {"frequency_cm-1": 519, "symmetry": "B2u", "allowed_in": "infrared", "gruneisen_parameter": 1.04, "slope_cm-1_per_GPa": 4.3, "kinetic_energy_and_motion": "O 96%; stretches Ta–O"}, {"frequency_cm-1": 530, "symmetry": "Au", "allowed_in": "neither Raman nor infrared", "gruneisen_parameter": 1.6, "slope_cm-1_per_GPa": 6.8, "kinetic_energy_and_motion": "O 100%; stretches Ta–O"}, {"frequency_cm-1": 549, "symmetry": "B2g", "allowed_in": "Raman", "gruneisen_parameter": 1.71, "slope_cm-1_per_GPa": 7.5, "kinetic_energy_and_motion": "O 100%; stretches Ta–O"}, {"frequency_cm-1": 560, "symmetry": "B1u", "allowed_in": "infrared", "gruneisen_parameter": 1.45, "slope_cm-1_per_GPa": 6.5, "kinetic_energy_and_motion": "O 100%; stretches Ta–O"}, {"frequency_cm-1": 644, "symmetry": "B3u", "allowed_in": "infrared", "gruneisen_parameter": 0.89, "slope_cm-1_per_GPa": 4.6, "kinetic_energy_and_motion": "O 98%; stretches Ta–O"}, {"frequency_cm-1": 649, "symmetry": "Ag", "allowed_in": "Raman", "gruneisen_parameter": 0.8, "slope_cm-1_per_GPa": 4.1, "kinetic_energy_and_motion": "O 96%; stretches Ta–O"}, {"frequency_cm-1": 700, "symmetry": "B1g", "allowed_in": "Raman", "gruneisen_parameter": 0.73, "slope_cm-1_per_GPa": 4.1, "kinetic_energy_and_motion": "O 97%; stretches Ta–O"}, {"frequency_cm-1": 703, "symmetry": "Ag", "allowed_in": "Raman", "gruneisen_parameter": 0.82, "slope_cm-1_per_GPa": 4.6, "kinetic_energy_and_motion": "O 99%; stretches Ta–O"}, {"frequency_cm-1": 739, "symmetry": "B3u", "allowed_in": "infrared", "gruneisen_parameter": 0.72, "slope_cm-1_per_GPa": 4.3, "kinetic_energy_and_motion": "O 95%; stretches Ta–O"}, {"frequency_cm-1": 835, "symmetry": "B2u", "allowed_in": "infrared", "gruneisen_parameter": 0.61, "slope_cm-1_per_GPa": 4.0, "kinetic_energy_and_motion": "O 99%; stretches Ta–O"}, {"frequency_cm-1": 839, "symmetry": "B1g", "allowed_in": "Raman", "gruneisen_parameter": 0.42, "slope_cm-1_per_GPa": 2.8, "kinetic_energy_and_motion": "O 96%; stretches Ta–O"}], "bulk_modulus_GPa": 125, "percent_change_of_axes_for_1_percent_of_volume": {"a": 0.12, "b": 0.7, "c": 0.18}}, "ground_state": {"method": "r²SCAN", "program": "dft", "energy_above_hull_meV_per_atom": 0, "magnetic_order": "none"}, "notes_on_the_results": {"notes": ["A separate calculation of its harmonic spectrum, by frozen waves, found no imaginary mode at its own wavevectors."]}, "run_times": {"this_property": ["r²SCAN relaxation in a fixed cell, 8 runs (18 atoms, 144 k-points): from 11 s (3 steps) to 34 s (5 steps) on 16 vCPUs, summing to 2.2 min.", "r²SCAN DFPT Γ-point phonons with their ground state, 3 runs (18 atoms, 40 k-points): 30 to 38 s each on 16 vCPUs, summing to 1.7 min.", "Together these used 63 vCPU-minutes."]}}